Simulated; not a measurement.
{"formula": "BeAl2SiN4", "space_group": "I-42m", "property": "Pockels effect", "method": {"name": "r²SCAN perturbation theory for χ⁽²⁾, the Raman tensors, the Born charges and the vibrations at Γ, in a clamped cell at 0 K and at low optical frequency", "program": "The DFT code for χ⁽²⁾, the Raman tensors and the refractive indices for the vibrations, the Born charges and the clamped permittivity for the crystal's structure, with our own scripts for combining those by Veithen, Gonze and Ghosez's formula", "known_error": "In our tests on ten bulk crystals with gaps over 1.5 eV in r²SCAN, a main entry was typically 16% from the measured one and 0.6 to 1.3 times it, but three or four times off against films of AlN and GaN, and other entries were rougher."}, "notes": ["r is in Voigt's notation, with x, y and z along a, b and c. Symmetry gives the entries that aren't listed, and all change sign in the inverted crystal.", "Each largest value is over all polarisations of the light and directions of the field. The field's sense, which isn't given, is the one that makes r positive, and its parts' signs follow that.", "A field E changes the refractive index n by −n³rE/2.", "The remaining notes are on the crystal's structure and ground state.", "The gap in r²SCAN is typically 20 to 30% too narrow, by our tests."], "structure": {"cell": {"a": 4.22, "c": 8.446}, "sites": [["Be", "2a", 0, 0, 0], ["Al", "4d", 0, 0.5, 0.25], ["Si", "2b", 0, 0, 0.5], ["N", "8i", 0.2435, 0.2435, 0.3831]], "relaxed_in": "r²SCAN", "starting_structure": "a calculated one from the Alexandria database"}, "values": {"largest_r_pm_per_V": 0.7, "largest_n3r_pm_per_V": 6.19, "largest_n3r_over_the_permittivity_along_the_field_pm_per_V": 0.71, "of_the_largest_r": {"light_polarised": "at θ = 51° from z and φ = 45° from x", "field": "at θ = 64° from z and φ = 45° from x", "electrons_part_pm_per_V": -0.16, "ions_part_pm_per_V": 0.85, "clamped_permittivity_along_the_field": 8.69, "vibrations_that_give_most": [{"frequency_cm-1": 727, "part_pm_per_V": 0.34, "kinetic_energy": "73% on N and 22% on Al"}, {"frequency_cm-1": 540, "part_pm_per_V": 0.21, "kinetic_energy": "69% on Be, 19% on N and 11% on Al"}, {"frequency_cm-1": 794, "part_pm_per_V": 0.11, "kinetic_energy": "78% on N and 20% on Si"}]}, "r_pm_per_V": {"r41": -0.64, "r63": -0.51}, "electrons_parts_pm_per_V": {"r41": 0.14, "r63": 0.14}, "ions_parts_pm_per_V": {"r41": -0.77, "r63": -0.65}, "refractive_indices_for_light_polarised": {"across c": 2.072, "along c": 2.073}}, "ground_state": {"method": "r²SCAN", "program": "dft", "energy_above_hull_meV_per_atom": 50, "magnetic_order": "none"}, "notes_on_the_results": {"notes": ["The electrons' response keeps r²SCAN's own gap, which is about 4.0 eV on its k-mesh, though a mesh can miss the band edges. The cell is clamped, as above its acoustic resonances, so the part that a piezoelectric strain adds is left out.", "The product n³r is largest for about the same light and field as r.", "The ratio of n³r to the clamped permittivity along the field is largest for about the same light and field as r.", "The structure was relaxed with older ones. The vibrations and the Born charges have the older ones too."]}, "run_times": {"this_property": ["r²SCAN DFPT Γ-point phonons, permittivity and Born charges with their ground state (8 atoms, 128 k-points, further k-points of its own for the field's response): 20 s on 4 vCPUs (Intel Xeon Platinum 8124M).", "r²SCAN DFPT Raman tensors and χ⁽²⁾ with their ground state (8 atoms, 4×4×4 k-mesh, further k-points of its own for the field's response): 18 s on 16 vCPUs (Intel Xeon).", "Together these used 6.0 vCPU-minutes."]}}